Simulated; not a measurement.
{"formula": "AgRhF6", "space_group": "Fm-3m", "property": "relaxed structure and formation energy", "method": {"name": "r²SCAN", "program": "dft", "known_error": "On oxides and halides in our tests, it missed measured formation enthalpies by 0.07 eV per atom and volumes by 1% on average. Its competing phases and elements may have used any of our builds. Put on one zero, their energies agreed within 0.13 meV per atom in nine of ten, but about one magnetic run in fifty ended in another state."}, "notes": ["A learned potential took the relaxation's first steps, and DFT finished it. No distortion of lower symmetry was looked for, except any that an order of spins or orbitals brings, so the crystal may be unstable against one.", "The hull is built from a list of measured and predicted phases of these elements, in the same method. Most of those were relaxed by a learned potential and then loosely by DFT, which in a few left the potential's cell as it was.", "In our tests the cohesive energies of 22 transition metals missed by 0.4 eV per atom on average, and a compound carries its elements' errors in proportion.", "The formation energy is relative to fcc Ag, fcc Rh and F₂ molecules.", "The calculation leaves out spin–orbit coupling, which is strong on Rh, and can change or remove the moments, and with them the order and any gap.", "r²SCAN can choose the wrong magnetic order, or give one to a crystal that really has none."], "caution": "Some of these results are doubtful; see the notes after them.", "structure": {"cell": {"a": 8.369}, "sites": [["Ag", "4a", 0, 0, 0], ["Rh", "4b", 0.5, 0.5, 0.5], ["F", "24e", 0.2746, 0, 0]], "relaxed_in": "r²SCAN", "before_relaxation": {"source": "a calculated one from the Open Quantum Materials Database", "space_group": "Fm-3m", "cell": {"a": 8.081}, "sites": [["Ag", "4a", 0, 0, 0], ["Rh", "4b", 0.5, 0.5, 0.5], ["F", "24e", 0.2644, 0, 0]]}}, "values": {"formation_energy_eV_per_atom": -1.522, "energy_above_hull_meV_per_atom": 63, "cohesive_energy_eV_per_atom": 3.22, "band_gap_eV": 0.07, "gap_is_direct": true, "least_direct_gap_eV": 0.07, "density_g_per_cm3": 3.68, "volume_Å3_per_atom": 18.32, "magnetic_order": "ferromagnetic", "kind_of_order_is_decided_in_this_method": false, "net_moment_μB_per_formula_unit": 2.0, "dimensions_of_bonding": 3, "is_polar": false, "nearest_neighbours_Å": {"Rh–F": 1.89, "Ag–F": 2.3}, "neighbours": {"Ag": "6 F at 2.30 Å [AgF₆ octahedron]", "Rh": "6 F at 1.89 Å [RhF₆ octahedron]", "F": "1 Rh at 1.89 Å and 1 Ag at 2.30 Å (Rh–F–Ag 180°)"}, "lowest_mixture_of_other_formulas": [{"formula": "AgRhF7", "space_group": "Pnma", "share_of_atoms": 0.562, "formation_energy_eV_per_atom": -1.49, "structure_is_by_analogy": true}, {"formula": "RhF3", "space_group": "R-3c", "share_of_atoms": 0.25, "formation_energy_eV_per_atom": -1.811, "structure_is_from": "the Materials Project"}, {"formula": "AgF2", "space_group": "Pbca", "share_of_atoms": 0.188, "formation_energy_eV_per_atom": -1.328, "structure_is_from": "the Materials Project"}], "energy_above_that_mixture_meV_per_atom": 18}, "notes_on_the_results": {"notes": ["The lowest orders that were compared lie within 1 meV per magnetic atom of each other, so in this method the crystal would order only below about 10 K, if at all, unless other pairs of spins couple more strongly.", "Through its 6 F, Ag shares corners with 6 Rh. Through its 6 F, Rh shares corners with 6 Ag.", "The crystal lies 63 meV per atom above another structure of this formula, one from Alexandria in space group R-3. That structure has a formation energy of −1.585 eV per atom and 13.3 Å³ per atom, and is listed with 8 atoms in its primitive cell. On its own mesh of k-points, that structure's gap is zero in r²SCAN (a full calculation may find another magnetic order, and a gap that differs by about 1 eV).", "The magnetic order is undecided, since the lowest states are too close to rank with confidence.", "A distortion to a lower symmetry strains the crystal by up to 1.5%, which is averaged out in the structure that is given.", "The band gap is direct, at L. Both edges of the gap belong to the minority spin.", "Without a U, the gap in r²SCAN of a compound with moments on an open d shell can be several times too narrow."]}, "run_times": {"relaxation_and_ground_state": ["The learned potential PET-MAD, first guess at the structure, which DFT may not use (8 atoms): 15 s on 4 vCPUs (AMD EPYC).", "r²SCAN single point, 11 runs (spin-polarised): from 5 s (8 atoms, 4×4×4 k-mesh) to 43 s (16 atoms, 108 k-points, light settings) on 4 vCPUs (AMD EPYC), summing to 2.5 min.", "r²SCAN single point (32 atoms, 54 k-points, spin-polarised, light settings): 48 s on 16 vCPUs (AMD EPYC).", "r²SCAN relaxation (8 atoms, 7×7×7 k-mesh, spin-polarised, 6 steps): 25 s on 16 vCPUs (AMD EPYC).", "r²SCAN single point, 10 runs: from 4 s (8 atoms, 5×5×5 k-mesh, spin-polarised, light settings) to 21 s (16 atoms, 108 k-points, spin-polarised, light settings) on 4 vCPUs (AMD EPYC), summing to 1.7 min.", "r²SCAN single point, 5 runs (16 atoms, spin-polarised): from 10 s (108 k-points, light settings) to 17 s (200 k-points) on 16 vCPUs (AMD EPYC), summing to 66 s.", "r²SCAN relaxation (16 atoms, 150 k-points, spin-polarised, 6 steps): 17 s on 16 vCPUs (AMD EPYC).", "r²SCAN single point with band energies (8 atoms, 7×7×7 k-mesh, bands at 103 k-points, spin-polarised): 10 s on 16 vCPUs (AMD EPYC).", "r²SCAN single point with band energies, 2 runs (8 atoms, 7×7×7 k-mesh, spin-polarised): 16 s (bands at 30 k-points) and 19 s (bands at 16 k-points) on 4 vCPUs (AMD EPYC).", "Together these used 65 vCPU-minutes."]}}